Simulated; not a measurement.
{"property": "XPS core-level shifts at a defect", "host": "zinc-blende InP", "formula": "InP", "space_group": "F-43m", "defect": "Cd on a site of In next to N on a site of P", "symbol": "Cd_In–N_P(-1)", "charge": -1, "series": ["Core-level shifts of Cd in zinc-blende InP", "Core-level shifts of N in zinc-blende InP", "Core-level shifts of the host's atoms around a guest on a site of In next to N on a site of P in zinc-blende InP"], "method": "Every value is calculated by DFT, and not measured, in the plane-wave PAW program VASP 6.6.1. The cell has 216 sites, on a lattice from r²SCAN in our DFT code, with one mean-value k-point, a cutoff of 410 eV and the PAW files Cd, In, N and P_GW. The In that gets a hole has In_d instead, whose d shell is in the valence, both with the hole and without, but not in the relaxation or the table of atoms. The start is the lowest state of this charge in an earlier search of many sites, shapes and spins, in r²SCAN and HSE06. Its relaxation is in the meta-GGA r²SCAN, as a closed shell. That state's bonds, charges and core levels are used to choose at most three atoms, within 5.5 Å of the defect. On that structure, r²SCAN, the screened hybrid HSE06 and the GGA PBEsol give each one's binding energy as the difference of two total energies (ΔSCF), without and with a whole core hole. Its electron leaves the cell, the valence electrons relax, and the atoms and the other core electrons are held. The hole has no spin, and there is no spin–orbit coupling. Such an energy holds a constant of the PAW file, so only its shift is given, from a reference in the same supercell. Our own code aligns each cell with the perfect one by its far atoms' core levels, and takes out the potential of a charged defect's images, as Kumagai and Oba's point charges (Phys. Rev. B 89, 195205) in the crystal's calculated static permittivity. Bader charges are from critic2, with the smooth valence density summed in the whole density's basins, so they can differ from all-electron ones. The warm-ups start from neutral atoms' density, which in a charged cell draws a harmless warning from VASP's mixer (BRMIX).", "definitions": "A positive shift is to a higher binding energy. It's that between two peaks of one sample, with one Fermi level, in the limit of few defects. A defect that moves the Fermi level also moves all the peaks together, which isn't counted. A charged defect's own potential is counted, with no screening by free carriers or by a nearby defect of the other sign. The initial-state part is from the Kohn–Sham core level in the ground state, and the screening part is the rest, which is negative where the electrons screen the hole better than at the reference. The final state is the one that an SCF with a closed shell reached, and there are no satellites, widths or intensities. Few atoms lie beside a dilute defect, so a shift doesn't show that its peak could be seen. A small v is a vacancy.", "lab_check": "This method missed its lab check, whose mark was a mean miss of 25%. On 36 shifts of a host's atom with one or two known bonds changed, r²SCAN's mean miss was 0.63 eV, or 56% of the measured shifts' mean size (59% in HSE06 and 52% in PBEsol). Of the 34 that were measured at 0.3 eV or more, it gave 33 the right sign and 1 almost no shift, but it gave the smaller shift of Si–H in silicon the wrong sign. All are lines of O, C, Si, Ge or As, so no metal's line was checked, and none was measured at a lone defect in a bulk crystal. They are of the same bond at a surface, at an interface or in a film, where its strain, screening and charge differ. Our shift was too large in 13 of the 14 where our defect was charged (mostly O–H), and too small in 15 of the 22 where it was neutral. On 6 shifts between two forms of a guest, mostly in heavily doped or implanted samples, r²SCAN's mean miss was 2.55 eV (89%), with every sign right. Most of that miss is from two shifts in SiO₂ between forms of opposite charge, which it made about 2.5 times too large.", "known_error": "In our tests in r²SCAN, a cell about twice as large moved 35 shifts at 16 charged defects by a mean 0.02 eV (1.5% of their mean size) and at most 0.08, and 12 shifts at 6 neutral ones by a mean 0.04 eV (6%) and at most 0.15, at a deep defect in silicon. A cutoff of 600 eV with harder PAW files for the light elements moved 20 shifts by a mean 0.01 eV (0.7%). Like atoms' core levels in the perfect cells differ by up to 0.04 eV, and mostly by under 0.01, so a shift of under 0.1 eV means little. Searching 61 defects again, with three times the random moves, found a lower state at 7 of their 183 stable charges (4%).", "notes": ["With one k-point, atoms that should be alike beside a deep defect in silicon can differ in their places and shifts, and the most shifted of them is the one given. This host's narrow gap probably gives it the same error."], "lines": [{"line": "Cd 3d", "atom": "Cd1", "which": "the defect's own Cd", "neighbours_in_r²SCAN": "1 N at 2.30 Å and 3 P at 2.59 Å", "Bader_charge_in_r²SCAN_e": 0.73, "against": "the line of Cd_In(-1) in the same crystal", "shift_eV": {"r²SCAN": 0.08, "HSE06": 0.09, "PBEsol": 0.04}, "agreement_between_methods": "The three methods agree that it's within 0.1 eV of zero. They span 0.05 eV.", "parts_in_r²SCAN_eV": {"initial_state": -0.06, "screening": 0.14}, "alignment_and_images_included_in_r²SCAN_eV": -0.03, "reference_sites_in_r²SCAN": [{"neighbours": "4 P at 2.55 Å", "Bader_charge_e": 0.61}]}, {"line": "N 1s", "atom": "N2", "which": "the defect's own N", "neighbours_in_r²SCAN": "3 In at 2.20 to 2.21 Å and 1 Cd at 2.30 Å", "Bader_charge_in_r²SCAN_e": -1.27, "against": "the line of N_P(0) in the same crystal", "shift_eV": {"r²SCAN": -0.55, "HSE06": -0.57, "PBEsol": -0.49}, "agreement_between_methods": "The three methods agree on the sign. They span 0.08 eV, or 15% of their mean size.", "parts_in_r²SCAN_eV": {"initial_state": -0.58, "screening": 0.03}, "alignment_and_images_included_in_r²SCAN_eV": -0.19, "reference_sites_in_r²SCAN": [{"neighbours": "4 In at 2.25 Å", "Bader_charge_e": -1.27}]}, {"line": "In 3d", "atom": "In5", "which": "the In whose bonds the defect changes most, or one of several such, which is on or near a site of its own, 2.2 Å from the nearest part of the defect", "neighbours_in_r²SCAN": "1 N at 2.21 Å and 3 P at 2.59 to 2.60 Å", "Bader_charge_in_r²SCAN_e": 0.97, "against": "the line of In in the perfect crystal", "shift_eV": {"r²SCAN": -0.19, "HSE06": -0.18, "PBEsol": -0.19}, "agreement_between_methods": "The three methods agree on the sign. They span 0.01 eV, or 5% of their mean size.", "parts_in_r²SCAN_eV": {"initial_state": -0.28, "screening": 0.09}, "alignment_and_images_included_in_r²SCAN_eV": -0.22, "reference_sites_in_r²SCAN": [{"neighbours": "4 P at 2.56 Å", "Bader_charge_e": 0.82}]}], "structure_in_r²SCAN": {"shape": "One Cd lies 0.36 Å from a 4-fold site of In, with 1 N at 2.30 Å and 3 P at 2.59 Å. One N lies on a 4-fold site of P, with 3 In at 2.20 to 2.21 Å and 1 Cd at 2.30 Å. Those two atoms are 2.30 Å apart.", "largest_force_eV_per_Å": 0.03, "triplet_above_the_closed_shell_at_this_structure_and_k_point_eV": 1.6, "references": {"Cd_In(-1)": "One Cd lies on a 4-fold site of In, with 4 P at 2.55 Å.", "N_P(0)": "One N lies on a 4-fold site of P, with 4 In at 2.25 Å."}, "primitive_cell_Å": ["2.9534 -2.9534 0.0000", "-2.9534 0.0000 -2.9533", "2.9534 2.9534 0.0000"], "supercell_matrix": [[-3, -6, -3], [-3, 0, 3], [-3, 0, -3]], "nearest_image_Å": 17.7}, "run_times": ["r²SCAN relaxation in VASP, with core levels and a triplet's single point, 3 runs (216 atoms): 1,846 to 2,482 s each on 16 vCPUs (AMD EPYC).", "r²SCAN relaxation of the perfect cell in VASP, with core levels (216 atoms): 463 s on 16 vCPUs (Intel Xeon).", "r²SCAN single point in VASP, and its Bader charges in critic2, 4 runs (216 atoms): 436 to 1,371 s each on 16 vCPUs (AMD EPYC, Intel Xeon).", "r²SCAN single points without a core hole and with each, in VASP, from a semilocal warm-up, 6 runs (216 atoms): 835 to 2,922 s each on 16 vCPUs (AMD EPYC, Intel Xeon).", "HSE06 single point without a core hole, in VASP, from a semilocal warm-up, 6 runs (216 atoms): 1,694 to 3,782 s each on 16 vCPUs (AMD EPYC, Intel Xeon).", "HSE06 single point with a core hole, in VASP, from a semilocal warm-up, 7 runs (216 atoms): 1,981 to 3,317 s each on 16 vCPUs (AMD EPYC, Intel Xeon).", "PBEsol single points without a core hole and with each, in VASP, from a semilocal warm-up, 6 runs (216 atoms): 417 to 897 s each on 16 vCPUs (AMD EPYC).", "PBEsol single point without a core hole, in VASP, from a semilocal warm-up (216 atoms): 196 s on 16 vCPUs (Intel Xeon)."]}